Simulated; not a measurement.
{"formula": "Ba2Fe3O8", "space_group": "P-1", "property": "electronic permittivity and Born charges", "method": {"name": "HSE06 perturbation theory, with the ions held, on the structure from r²SCAN+U (U = 2.5 eV on Fe), in its magnetic order", "program": "dft", "known_error": "In our tests of HSE06 on 15 magnetic insulators, beside four in which it gave no value or didn't finish, the electronic permittivity was typically 6% from the measured one, and no crystal's mean error was much over 10%, except in two compounds of Eu, whose values were 20 and 51% too high."}, "notes": ["The indices and the reflectance, at normal incidence, hold well below the gap and above the vibrations, and the polarisability is by Clausius and Mossotti's relation. A single permittivity is a mean over directions, and the single index and the reflectance follow from the mean electronic permittivity. The principal indices are listed lowest first, and the birefringence is their spread.", "Tensors have x along a and y in the plane of a and b, and a Born tensor is that of the atom at its site's listed position, with a row for each direction of the field. An element's sites are numbered in the structure's order.", "The structure's stability wasn't tested in HSE06.", "The remaining notes are on the crystal's structure and ground state.", "In our tests on oxides, the gap in r²SCAN with a U missed measured ones by 0.5 eV on average, and was about as often too wide as too narrow.", "r²SCAN+U can choose the wrong magnetic order, or give one to a crystal that really has none.", "With a U, an order of the d orbitals can distort a crystal far more than it really does."], "caution": "Some of these results are doubtful; see the notes after them.", "structure": {"cell": {"a": 5.265, "b": 6.391, "c": 6.476, "alpha": 110.29, "beta": 112.62, "gamma": 94.62}, "sites": [["Ba", "2i", 0.2534, 0.7198, 0.4456], ["Fe", "1a", 0, 0, 0], ["Fe", "2i", 0.4206, 0.2716, 0.9681], ["O", "2i", 0.1019, 0.0242, 0.7617], ["O", "2i", 0.2507, 0.2878, 0.1844], ["O", "2i", 0.3051, 0.4718, 0.7899], ["O", "2i", 0.3613, 0.8746, 0.1546]], "relaxed_in": "r²SCAN+U (U = 2.5 eV on Fe)", "starting_structure": "a guess, made by putting other elements into a known structure and scaling its cell"}, "values": {"electronic_permittivity": 5.39, "refractive_index": 2.32, "principal_refractive_indices": [1.957, 2.268, 2.685], "birefringence": 0.728, "reflectance_below_the_gap": 0.158, "electronic_polarisability_Å3_per_formula_unit": 25.9, "electronic_permittivity_tensor": [[6.3, 1.07, -0.1], [1.07, 5.92, 0.41], [-0.1, 0.41, 3.96]], "born_charges_e": [{"site": "Ba", "mean": 2.93, "tensor": [[2.63, -0.08, -0.19], [-0.04, 2.58, 0.29], [0.08, 0.02, 3.57]]}, {"site": "Fe1", "mean": 4.67, "tensor": [[6.73, 1.44, 0.9], [1.25, 5.44, -1.19], [0.11, -0.01, 1.85]]}, {"site": "Fe2", "mean": 3.91, "tensor": [[4.76, 1.04, -0.48], [1.17, 4.98, 0.86], [-0.35, 0.76, 1.99]]}, {"site": "O1", "mean": -2.25, "tensor": [[-2.84, -1.13, 0.28], [-1.08, -2.17, 0.29], [0.14, -0.05, -1.73]]}, {"site": "O2", "mean": -2.26, "tensor": [[-2.68, -0.84, -0.07], [-0.9, -2.56, -0.48], [0.03, -0.43, -1.54]]}, {"site": "O3", "mean": -2.24, "tensor": [[-1.5, -0.76, -0.65], [-0.78, -3.48, -0.54], [-0.64, -0.27, -1.73]]}, {"site": "O4", "mean": -2.43, "tensor": [[-3.74, 1.05, 0.67], [1.0, -2.06, 0.19], [0.67, -0.02, -1.49]]}]}, "ground_state": {"method": "r²SCAN+U", "program": "dft", "energy_above_hull_meV_per_atom": 54, "magnetic_order": "antiferromagnetic"}, "notes_on_the_results": {"notes": ["Where the gap without exact exchange is narrow or closed, as it is here, HSE06's electronic permittivity can be far off.", "The remaining notes are on the crystal's structure and ground state.", "The crystal's relaxation began in space group C2/m with 13 atoms in the primitive cell, and didn't keep that symmetry.", "Against the structure on which the magnetic orders were first compared, the lowest one's relaxation strains the crystal by up to 8.4% and shifts atoms by up to 0.92 Å."]}, "run_times": {"this_property": ["HSE06 single point (26 atoms, 24 k-points, spin-polarised): 10 min on 16 vCPUs (AMD EPYC).", "HSE06 DFPT permittivity and Born charges with their ground state (26 atoms, 24 k-points, further k-points of its own for the field's response, spin-polarised): 15 min on 32 vCPUs (Intel Xeon).", "Together these used 11 vCPU-hours."]}}